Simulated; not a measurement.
{"formula": "Th2Pt4BeSi3", "space_group": "P-4m2", "property": "relaxed structure and formation energy", "method": {"name": "r²SCAN", "program": "our DFT code", "known_error": "On alloys and other crystals with few anions or none in our tests, it missed measured formation enthalpies by 0.05 eV per atom and volumes by 1.5% on average. Its competing phases and elements may have used any of our builds. Put on one zero, their energies agreed within 0.13 meV per atom in nine of ten, but about one magnetic run in fifty ended in another state."}, "notes": ["A learned potential took the relaxation's first steps, and DFT finished it. No distortion of lower symmetry was looked for, except any that an order of spins or orbitals brings, so the crystal may be unstable against one.", "The values with spin–orbit coupling rest on a further run, with no atom moved. All the others leave it out. In our tests on ThN and ThTe, the coupling raised the formation energy by 0.01 eV per atom in our DFT code, but by 0.06 and 0.03 in VASP.", "The hull is built from a list of measured and predicted phases of these elements, in the same method. Most of those were relaxed by a learned potential and then loosely by DFT, which in a few left the potential's cell as it was.", "In our tests the cohesive energies of 22 transition metals missed by 0.4 eV per atom on average, and a compound carries its elements' errors in proportion.", "In our tests the cohesive energies of Th to Cm missed by up to 1 eV per atom.", "The states at the Fermi level are averaged over about 0.1 eV.", "A label such as Pt1 counts that element's sites, in the structure's order.", "The formation energy is relative to fcc Th, fcc Pt, hcp Be and diamond Si.", "Our list of phases has no other structure of this formula, so none was compared.", "Thorium has no stable isotope, so this crystal is radioactive."], "structure": {"cell": {"a": 4.216, "c": 9.855}, "sites": [["Th", "2g", 0, 0.5, 0.2562], ["Pt", "1a", 0, 0, 0], ["Pt", "1b", 0.5, 0.5, 0], ["Pt", "2g", 0, 0.5, 0.6209], ["Be", "1c", 0.5, 0.5, 0.5], ["Si", "1d", 0, 0, 0.5], ["Si", "2g", 0, 0.5, 0.8657]], "relaxed_in": "r²SCAN", "before_relaxation": {"source": "a calculated one from the Alexandria database", "space_group": "P-4m2", "cell": {"a": 4.236, "c": 9.869}, "sites": [["Th", "2g", 0, 0.5, 0.2566], ["Pt", "1a", 0, 0, 0], ["Pt", "1b", 0.5, 0.5, 0], ["Pt", "2g", 0, 0.5, 0.6199], ["Be", "1c", 0.5, 0.5, 0.5], ["Si", "1d", 0, 0, 0.5], ["Si", "2g", 0, 0.5, 0.8651]]}}, "values": {"formation_energy_eV_per_atom": -1.135, "energy_above_hull_meV_per_atom": 1, "cohesive_energy_eV_per_atom": 6.38, "band_gap_eV": 0.0, "states_at_fermi_level_per_eV_per_atom": 0.54, "unenhanced_sommerfeld_coefficient_mJ_per_K2_per_mol_of_atoms": 1.28, "density_g_per_cm3": 12.68, "volume_Å3_per_atom": 17.52, "magnetic_order": "none", "formation_energy_with_spin_orbit_eV_per_atom": -1.132, "band_gap_with_spin_orbit_eV": 0.0, "states_at_fermi_level_with_spin_orbit_per_eV_per_atom": 0.5, "dimensions_of_bonding": 3, "is_polar": false, "nearest_neighbours_Å": {"Pt–Si": 2.41, "Pt–Be": 2.42, "Th–Be": 3.2}, "neighbours": {"Th": "2 Be at 3.20 Å, 6 Si (2 at 3.20 and 4 at 3.21 Å) and 8 Pt (4 at 3.22 and 4 at 3.29 Å) [1 more Si at 3.85 Å]", "Pt1 and Pt2": "4 Si at 2.49 Å, 4 Pt at 2.98 Å and 4 Th at 3.29 Å", "Pt3": "3 Si (1 at 2.41 and 2 at 2.42 Å), 2 Be at 2.42 Å and 4 Th at 3.22 Å", "Be": "4 Pt at 2.42 Å, 4 Si at 2.98 Å and 4 Th at 3.20 Å", "Si1": "4 Pt at 2.42 Å, 4 Be at 2.98 Å and 4 Th at 3.20 Å", "Si2": "5 Pt (1 at 2.41 and 4 at 2.49 Å) and 4 Th at 3.21 Å [1 more Th at 3.85 Å]"}, "shortest_distances_of_other_pairs_Å": {"Si–Si": 3.99}, "lowest_mixture_of_other_formulas": [{"formula": "ThPt2Si2", "space_group": "P4/nmm", "share_of_atoms": 0.667, "formation_energy_eV_per_atom": -1.191, "structure_is_from": "the Materials Project"}, {"formula": "ThPt2Be", "space_group": "Cmcm", "share_of_atoms": 0.133, "formation_energy_eV_per_atom": -1.124, "structure_is_by_analogy": true}, {"formula": "PtBe2", "space_group": "Fddd", "share_of_atoms": 0.1, "formation_energy_eV_per_atom": -0.655, "structure_is_from": "OQMD"}, {"formula": "ThPtSi", "space_group": "I4_1md", "share_of_atoms": 0.1, "formation_energy_eV_per_atom": -1.264, "structure_is_from": "the Materials Project"}], "energy_above_that_mixture_meV_per_atom": 1}, "notes_on_the_results": {"notes": ["The relaxed crystal is itself among the listed phases, one from Alexandria.", "No lower state came from starting with parallel or opposed spins."]}, "run_times": {"relaxation_and_ground_state": ["The learned potential PET-MAD, first guess at the structure, which DFT may not use (10 atoms): 11 s on 4 vCPUs (AMD EPYC).", "Our DFT code, r²SCAN single point, 10 runs: from 14 s (10 atoms, 216 k-points, light settings) to 68 s (20 atoms, 98 k-points, spin-polarised, light settings) on 4 vCPUs (Intel Xeon), summing to 5.0 min.", "Our DFT code, r²SCAN single point, 2 runs (20 atoms, spin-polarised, light settings): 34 s (128 k-points) and 41 s (108 k-points) on 16 vCPUs (Intel Xeon).", "Our DFT code, r²SCAN relaxation (10 atoms, 256 k-points, 5 steps): 20 s on 16 vCPUs (Intel Xeon).", "Our DFT code, r²SCAN single point with band energies (10 atoms, 256 k-points, bands at 126 k-points): 24 s on 16 vCPUs (Intel Xeon).", "Our DFT code, r²SCAN single point with density of states (10 atoms, 147 k-points, 1,176-point k-mesh for the density of states): 27 s on 4 vCPUs (Intel Xeon).", "Our DFT code, r²SCAN+SOC single point with density of states (10 atoms, 147 k-points, 1,176-point k-mesh for the density of states): 36 s on 16 vCPUs (Intel Xeon).", "Together these used 64 vCPU-minutes."]}}